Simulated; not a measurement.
{"formula": "Li6NIBr2", "space_group": "C2/m", "property": "spin–orbit splittings at the band edges", "method": {"name": "r²SCAN with spin–orbit coupling", "program": "dft", "known_error": "In our tests on 11 semiconductors with no atom heavier than tellurium, r²SCAN's split-off energies were typically 5% under the measured ones (in Carrier and Wei, arXiv:cond-mat/0403409), while its gaps are usually too narrow, and its spin splittings have had only one test against measurement (Sakano et al., arXiv:1205.3005)."}, "notes": ["The bands, and so the gap, were made self-consistent with spin–orbit coupling, with no atom moved.", "The crystal has an inversion, which with time reversal keeps every level twofold, so no band's spins are split.", "Coordinates of k are in the reciprocal axes of the conventional cell.", "The remaining notes are on the crystal's structure and ground state.", "The gap in r²SCAN is typically 20 to 30% too narrow, by our tests."], "caution": "The crystal's structure or ground state is in some doubt; see the notes after the results.", "values": {"r²SCAN_gap_without_the_coupling_eV": 3.01, "r²SCAN_gap_with_the_coupling_eV": 2.99, "valence_top_at": "zone-boundary point k = (1, 0, −0.5)", "conduction_bottom_at": "Γ", "valence_spin_splitting_meV": 0, "valence_spin_splitting_coefficient_α_eV_Å": 0, "conduction_spin_splitting_meV": 0, "conduction_spin_splitting_coefficient_α_eV_Å": 0}, "structure": {"cell": {"a": 8.535, "b": 8.345, "c": 6.765, "beta": 124.14}, "sites": [["Li", "4i", 0.1191, 0, 0.8292], ["Li", "8j", 0.1563, 0.1674, 0.2181], ["N", "2a", 0, 0, 0], ["I", "2b", 0, 0.5, 0], ["Br", "4h", 0, 0.2297, 0.5]], "relaxed_in": "r²SCAN", "starting_structure": "a calculated one, made by putting other elements into a structure from the Materials Project or the Crystallography Open Database and relaxing it with the learned potential PET-OMat"}, "ground_state": {"method": "r²SCAN", "program": "dft", "energy_above_hull_meV_per_atom": 18, "magnetic_order": "none"}, "notes_on_the_results": {"notes": ["Without the coupling, the valence edge at the zone-boundary point k = (1, 0, −0.5) has three levels within 261 meV. With it, the second pair of levels there lies 44 meV lower than the first, and the third 277 meV lower. The closest fit to one threefold level has a split-off energy of 62 meV. That doesn't count as a value, since unrelated levels can fit an energy so far under their spread by chance.", "Without the coupling, the conduction edge isn't a threefold level that lies clear of the other bands, so it gets no split-off energy.", "The remaining notes are on the crystal's structure and ground state.", "The competing phase LiI in space group P6_3mc has its ions in tetrahedra, and isn't the usual form, which is rock salt."]}, "run_times": {"this_property": ["r²SCAN+SOC single point with band energies (10 atoms, 45 k-points, with a search for the band edges over many further k-points): 5 s on 16 vCPUs (AMD EPYC)."]}}